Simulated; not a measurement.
{"property": "formation energy and charge levels of a defect in a 2D semiconductor or insulator", "host": "monolayer WSi₂N₄ (MoSi₂N₄ type (α₁))", "formula": "WSi2N4", "defect": "the atoms of OH on an outer site of N", "symbol": "OH_N", "series": ["Groups on an outer site of N, in monolayer WSi₂N₄, with what is put in changing", "Monolayers with OH on the site of an anion, with the host changing"], "method": "Plane-wave PAW DFT in our DFT code, on a free-standing monolayer that repeats only in its plane, with no symmetry and no vibrations. r²SCAN+rVV10 made 110 rough relaxations in a cell of 112 sites at one k-point, from different sites, remade bonds, random moves and net spins, and from the lowest neutral shapes among 120 relaxations in a learned potential. The search had no starts from the learned potential PET-MAD. In 3,051 other cases its starts gave a neutral form over 0.1 eV (4% of a typical gap) below the other first starts' in 1.0%, and such a form of another defect in 2.4%. That test covered only neutral states. r²SCAN+rVV10 relaxed the lowest few at each charge in the main cell of 252 sites at Γ, and HSE06, which has no dispersion here, relaxed the lowest few of those, and each charge's shape at the next. r²SCAN+rVV10 also tried HSE06's lowest. rev-vdW-DF2 relaxed only r²SCAN+rVV10's lowest, or failing that HSE06's. Each of these three functionals has its own lattice, which is held. Forces were brought under 0.025 eV/Å. The charges from −2 to +2 were tried. The screened hybrid is a single point on HSE06's structure. It is r²SCAN with a share of exact exchange that follows the sheet's calculated screening, from 11% at short range to 100% at long range. Spin–orbit coupling is only in the values that name it, which are single points with any moment along the normal. Each listed charge's lowest state in the main cell was tested by our DFT code's search for lower electronic states. A charged cell is corrected to a lone defect by our own form of the dielectric-slab correction (after Komsa and others, Phys. Rev. X 4, 031044), with r²SCAN+rVV10's static polarisabilities and the far atoms' potentials.", "lab_check_and_known_error": "This kind missed its lab check for levels, sites and ionisation energies, and passed it for the type of doping. The levels were measured by tunnelling in Mo and W dichalcogenides on substrates, while these sheets are free, and are themselves uncertain by 0.1 to 0.35 eV. With spin–orbit shifts added, HSE06's one-electron levels missed 21 measured depths by 0.30 eV on average (14% of the gap, against a mark of 10%), mostly by being shallower, and ordered 87% of clearly different pairs rightly. Its charge transition levels missed 12 by 0.29 eV (15%), the screened hybrid's by 0.27 (14%), and both ordered only 55% rightly. HSE06 had the measured type of doping in 24 of 26 cases, and the site, shape or spin in 10 of 14, some of them measured on thicker crystals, and two hosts' ionisation energies missed by 3% on average. Before doubtful measurements were set aside those were 25 of 29, 10 of 15 and, for three hosts, 6%. No formation energy was checked against a measurement. In r²SCAN+rVV10, and mostly in Mo and W dichalcogenides, a cell about twice as large moved formation energies and levels by 0.02 eV on average (under 1% of the mean energy or gap), though a shallow carrier's can move by 0.2. In that functional VASP repeated 49 formation energies to 0.02 eV on average (0.7% of their mean size), and 99 levels to under 0.01 eV (0.3% of the gap). In 59 cases from across this kind, a search with three times the starts found an HSE06 state that was over 0.1 eV lower (4% of a typical gap) at 10 of 195 charges, by up to 0.85 eV, though at none in a Mo or W dichalcogenide.", "definitions": "A defect counts as named while its guests stay near their sites and no other atom leaves its own by most of a bond. Other defects of the same atoms, such as swaps, weren't searched in full. Charge transition levels are thermodynamic, between the lowest shapes and spins found at each charge, and include the weakly screened energy of charging a sheet in vacuum. Of the band gaps, only the screened hybrid's and G₀W₀'s have that energy too, so a level just beyond another method's edge (a negative depth) can be inside a free sheet's gap. The screened hybrid's depths can be a few tenths of an eV too large, as its gap is mostly wider than G₀W₀'s and lacks spin–orbit coupling. A substrate or a dielectric would narrow the gap, and make donors and acceptors shallower. A carrier spreads over the cell if its mean weight on the outer half of the atoms is over 60% of that on all. A charge that is only such a carrier isn't counted, and a method that doesn't hold a charge has no value for its levels. A defect that is positive at mid-gap acts as a donor, and one that is negative as an acceptor, while a neutral one may still be a deep trap. There two charges are given where a level lies within 0.1 eV, and a neutral defect's spread carrier counts as given up. The screening length is 2π times the in-plane polarisability. One-electron levels are Kohn–Sham eigenvalues above that method's valence band, aligned by the far atoms with no charge correction. They're among the ten bands on either side of the last filled one, less those that spread over the cell. Without spin or spin–orbit coupling each holds two electrons. HSE06's solid reservoirs have r²SCAN+rVV10's cells, which are scaled to its own minimum unless they hold layers, chains or molecules. In a limit that is rich in one of the host's elements, the monolayer sets the other's, and no further compound is considered. A method in which the monolayer is unstable against its elements has no such limits. Heights count from the bent sheet, and nearest atoms are in Å from the defect's middle, with z along the normal. Moments are Hirshfeld's. A small v is a vacancy.", "notes": ["OH_N(-2) fits the model of its charge poorly, so its correction is less sure.", "At the charge +2, HSE06 didn't hold a further hole at the defect.", "In HSE06 the charge -1 is stable over less than 0.15 eV, which is within the method's error.", "In HSE06 the charge -2 is stable over less than 0.15 eV, which is within the method's error."], "host_values": {"lattice_constants_Å": {"HSE06": [2.889], "r²SCAN+rVV10": [2.892], "rev-vdW-DF2": [2.907]}, "bonds_in_HSE06_Å": {"Si–N": [1.73, 1.74], "W–N": [2.08]}, "band_gap_eV": {"HSE06": 2.64, "screened hybrid": 3.26, "r²SCAN+rVV10": 2.24, "rev-vdW-DF2": 2.08, "r²SCAN+rVV10 with spin–orbit coupling": 2.23, "G₀W₀ from r²SCAN, on HSE06's structure": 3.07}, "valence_band_from_the_vacuum_eV": {"HSE06": -5.48, "screened hybrid": -5.79, "r²SCAN+rVV10": -5.22, "rev-vdW-DF2": -5.35, "r²SCAN+rVV10 with spin–orbit coupling": -5.22}, "static_screening_length_in_r²SCAN+rVV10_Å": 46.8, "formation_energy_eV_per_formula_unit": {"HSE06": -7.08, "r²SCAN+rVV10": -7.95, "rev-vdW-DF2": -7.24}}, "formation_energy_when_neutral_eV": {"from O₂ gas, H₂ gas and N₂ gas": {"HSE06": 0.14, "r²SCAN+rVV10": 0.06, "rev-vdW-DF2": -0.05}}, "charge_with_the_Fermi_level_at_mid_gap": {"HSE06": "0", "screened hybrid": "0", "r²SCAN+rVV10": "0", "rev-vdW-DF2": "0"}, "charges_stable_within_the_gap": {"HSE06": [0, -1, -2], "screened hybrid": [1, 0, -1, -2]}, "charge_transition_levels": [{"transition": "(+1/0)", "from_the_vacuum_eV": {"HSE06": -5.61, "screened hybrid": -5.56, "r²SCAN+rVV10": -5.42, "rev-vdW-DF2": -5.57, "r²SCAN+rVV10 with spin–orbit coupling": -5.41}, "above_the_valence_band_eV": {"HSE06": -0.13, "screened hybrid": 0.23, "r²SCAN+rVV10": -0.2, "rev-vdW-DF2": -0.22, "r²SCAN+rVV10 with spin–orbit coupling": -0.2}, "below_the_conduction_band_eV": {"HSE06": 2.77, "screened hybrid": 3.03, "r²SCAN+rVV10": 2.44, "rev-vdW-DF2": 2.3, "r²SCAN+rVV10 with spin–orbit coupling": 2.42}}, {"transition": "(0/-1)", "from_the_vacuum_eV": {"HSE06": -2.97, "screened hybrid": -3.02, "r²SCAN+rVV10": -3.05, "rev-vdW-DF2": -3.24, "r²SCAN+rVV10 with spin–orbit coupling": -3.06}, "above_the_valence_band_eV": {"HSE06": 2.52, "screened hybrid": 2.78, "r²SCAN+rVV10": 2.16, "rev-vdW-DF2": 2.11, "r²SCAN+rVV10 with spin–orbit coupling": 2.16}, "below_the_conduction_band_eV": {"HSE06": 0.12, "screened hybrid": 0.48, "r²SCAN+rVV10": 0.08, "rev-vdW-DF2": -0.03, "r²SCAN+rVV10 with spin–orbit coupling": 0.07}}, {"transition": "(-1/-2)", "from_the_vacuum_eV": {"HSE06": -2.88, "screened hybrid": -2.73, "r²SCAN+rVV10": -2.81, "rev-vdW-DF2": -3.25, "r²SCAN+rVV10 with spin–orbit coupling": -2.81}, "above_the_valence_band_eV": {"HSE06": 2.61, "screened hybrid": 3.06, "r²SCAN+rVV10": 2.41, "rev-vdW-DF2": 2.1, "r²SCAN+rVV10 with spin–orbit coupling": 2.41}, "below_the_conduction_band_eV": {"HSE06": 0.03, "screened hybrid": 0.2, "r²SCAN+rVV10": -0.17, "rev-vdW-DF2": -0.02, "r²SCAN+rVV10 with spin–orbit coupling": -0.18}}], "agreement_of_the_methods": "HSE06, r²SCAN+rVV10 and rev-vdW-DF2 all put the formation energy from the elements within 0.15 eV of zero. HSE06, screened hybrid, r²SCAN+rVV10 and rev-vdW-DF2 agree on its charge at mid-gap. From the vacuum, the 4 functionals' (+1/0) levels span 0.19 eV, or 7% of HSE06's gap. From the vacuum, the 4 functionals' (0/-1) levels span 0.27 eV, or 10% of HSE06's gap. From the vacuum, the 4 functionals' (-1/-2) levels span 0.52 eV, or 20% of HSE06's gap.", "states": [{"charge": 1, "method": "HSE06", "net_spin_μB": 1, "structure": "One Si lies 1.02 Å outwards and 0.05 Å sideways from a site of Si, with 1 H at 1.46 Å, 2 N at 1.72 Å and 1 O at 1.84 Å. From it, that site's other neighbours are 1 N at 2.85 Å. One O lies 0.05 Å sideways from a site of N, with 3 Si at 1.77 (×2) and 1.84 Å. One H lies 1.97 Å beyond the sheet's outer plane of atoms, in line with a site of Si along the normal, with 1 Si at 1.46 Å. Those two sites are 1.74 Å apart.", "largest_moments_μB": ["N 0.12", "W 0.06", "W 0.06", "W 0.06"], "Bader_charges_e": ["Si +3.08", "O -1.71", "H -0.66"], "one_electron_levels_in_the_gap_eV": {"HSE06": ["0.35: down, empty, 51% on W, 42% on N, 7% on Si"], "r²SCAN+rVV10 with spin–orbit coupling": ["0.15: empty"]}, "charge_correction_eV": 1.15, "nearest_atoms": ["Si 0.00 -0.53 3.99", "O 0.00 1.23 3.45", "H 0.00 -0.23 5.42", "N 1.46 -1.32 3.53", "N -1.46 -1.32 3.53", "Si 1.48 2.04 2.91", "Si -1.48 2.04 2.91", "N 0.00 -0.48 1.14", "N -1.42 2.01 1.22", "N 1.42 2.01 1.22", "N -1.44 3.68 3.45", "N 1.44 3.68 3.45", "N 2.86 1.18 3.46", "N -2.86 1.18 3.46", "Si 2.87 -0.49 2.96", "Si -2.87 -0.49 2.96", "Si 1.43 -2.97 2.96", "Si -1.43 -2.97 2.96"]}, {"charge": 0, "method": "HSE06", "net_spin_μB": 0, "structure": "One O lies 0.14 Å inwards and 0.23 Å sideways from a site of N, with 3 Si at 1.69 (×2) and 1.96 Å. One H lies 1.34 Å outwards and 1.37 Å sideways from a site of N, with 1 Si at 1.49 Å.", "Bader_charges_e": ["O -1.71", "H -0.68"], "one_electron_levels_in_the_gap_eV": {"HSE06": [], "r²SCAN+rVV10 with spin–orbit coupling": []}, "nearest_atoms": ["O 0.00 0.80 3.35", "H 0.00 -0.80 4.84", "Si 0.00 -1.16 3.39", "Si 1.49 1.48 2.92", "Si -1.49 1.48 2.92", "N 1.53 -2.01 3.48", "N -1.53 -2.01 3.48", "N 1.44 1.43 1.23", "N -1.45 1.43 1.23", "N 0.00 -1.07 1.39", "N -1.45 3.11 3.47", "N 1.45 3.11 3.47", "N 2.86 0.57 3.47", "N -2.86 0.57 3.47", "Si 0.00 3.93 2.97"], "next_states_found": [{"higher_by_eV": {"HSE06": 0.03}, "net_spin_μB": 0, "structure": "One Si lies 0.90 Å outwards from a site of Si, with 1 H at 1.47 Å, 2 N at 1.72 Å and 1 O at 1.84 Å. From it, that site's other neighbours are 1 N at 2.66 Å. One O lies 0.08 Å sideways from a site of N, with 3 Si at 1.76 (×2) and 1.84 Å. One H lies 1.85 Å beyond the sheet's outer plane of atoms, in line with a site of Si along the normal, with 1 Si at 1.47 Å. Those two sites are 1.73 Å apart."}]}, {"charge": -1, "method": "HSE06", "net_spin_μB": 1, "structure": "One Si lies 1.53 Å outwards and 0.50 Å sideways from a site of Si, with 1 H at 1.50 Å and 2 N at 1.77 Å. From it, that site's other neighbours are 1 N at 3.38 Å. One O lies 0.29 Å sideways from a site of N, with 2 Si at 1.64 Å. One H lies 2.22 Å beyond the sheet's outer plane of atoms, in line with a site of W along the normal, with 1 Si at 1.50 Å. Those two sites are 1.74 Å apart.", "largest_moments_μB": ["Si 0.66", "H 0.09", "O 0.06"], "Bader_charges_e": ["Si +2.30", "O -1.68", "H -0.67"], "one_electron_levels_in_the_gap_eV": {"HSE06": ["0.32: up, filled, 50% on W, 44% on N, 6% on Si", "0.31: down, filled, 50% on W, 44% on N, 6% on Si", "2.51: down, empty, 59% on Si, 18% on N, 14% on H, 8% on O"], "r²SCAN+rVV10 with spin–orbit coupling": ["0.33 (×2): filled", "2.16: empty"]}, "charge_correction_eV": 1.11, "nearest_atoms": ["Si 0.00 -0.51 4.51", "O 0.00 1.94 3.50", "H 0.00 -1.42 5.69", "Si 1.43 2.53 2.95", "Si -1.43 2.53 2.95", "N 1.47 -0.92 3.62", "N -1.47 -0.92 3.62", "N 0.00 0.00 1.17", "N 1.46 4.20 3.46", "N -1.45 4.20 3.46", "N -1.43 2.49 1.24", "N 1.43 2.49 1.24", "Si 2.81 -0.02 3.00", "Si -2.81 -0.02 3.00", "N 2.84 1.66 3.48", "N -2.84 1.66 3.48", "Si 1.44 -2.52 2.97", "Si -1.44 -2.52 2.97", "N 0.00 -3.37 3.47", "Si 0.00 5.01 2.97"], "next_states_found": [{"higher_by_eV": {"HSE06": 1.04}, "net_spin_μB": 1, "structure": "One Si lies 1.38 Å outwards and 0.29 Å sideways from a site of Si, with 1 H at 1.48 Å, 1 O at 1.61 Å and 2 N at 1.74 and 1.80 Å. From it, that site's other neighbours are 1 N at 3.23 Å. One O lies 0.91 Å outwards and 0.62 Å sideways from a site of N, with 2 Si at 1.61 and 1.77 Å. From it, that site's other neighbours are 1 Si at 2.66 Å. One H lies 2.28 Å beyond the sheet's outer plane of atoms, leaning from its nearest atom, with 1 Si at 1.48 Å. Those two sites are 1.74 Å apart. Of the host's atoms, these have drawn together: Si–Si from 2.89 to 2.45 Å."}]}, {"charge": -2, "method": "HSE06", "net_spin_μB": 0, "structure": "One Si lies 1.36 Å outwards and 0.29 Å sideways from a site of Si, with 1 H at 1.48 Å, 1 O at 1.61 Å and 2 N at 1.73 and 1.80 Å. From it, that site's other neighbours are 1 N at 3.17 Å. One O lies 0.92 Å outwards and 0.62 Å sideways from a site of N, with 2 Si at 1.61 and 1.78 Å. From it, that site's other neighbours are 1 Si at 2.67 Å. One H lies 2.27 Å beyond the sheet's outer plane of atoms, leaning from its nearest atom, with 1 Si at 1.48 Å. Those two sites are 1.74 Å apart. Of the host's atoms, these have drawn together: Si–Si from 2.89 to 2.43 Å.", "Bader_charges_e": ["Si +3.13", "O -1.68", "H -0.72"], "one_electron_levels_in_the_gap_eV": {"HSE06": ["0.42: filled, 47% on W, 44% on N, 9% on Si"], "r²SCAN+rVV10 with spin–orbit coupling": ["0.43 (×2): filled"]}, "charge_correction_eV": 4.56, "nearest_atoms": ["Si 0.00 -0.66 4.34", "O -0.37 0.91 4.39", "H 0.10 -1.13 5.74", "Si -0.99 1.99 3.12", "Si 1.41 2.20 2.89", "N -1.40 -1.35 3.59", "N 1.53 -1.24 3.60", "N 0.14 -0.38 1.18", "N -2.70 1.26 3.45", "N -1.26 2.07 1.28", "Si 2.90 -0.36 2.99", "N 2.91 1.32 3.45", "Si 1.54 -2.87 2.99", "Si -2.72 -0.40 2.99", "N -1.27 3.75 3.53", "N 1.61 2.13 1.17", "Si -1.33 -2.93 2.96", "N 1.62 3.86 3.47", "N 0.12 -3.75 3.48"]}], "lowest_neutral_shapes_of_the_search": [{"method": "r²SCAN+rVV10, roughly, in the small cell", "above_the_lowest_eV": 0.0, "net_spin_μB": 0, "structure": "One Si lies 0.91 Å outwards from a site of Si, with 1 H at 1.47 Å, 2 N at 1.72 Å and 1 O at 1.84 Å. From it, that site's other neighbours are 1 N at 2.65 Å. One O lies 0.08 Å sideways from a site of N, with 3 Si at 1.76 (×2) and 1.84 Å. One H lies 1.86 Å beyond the sheet's outer plane of atoms, in line with a site of Si along the normal, with 1 Si at 1.47 Å. Those two sites are 1.74 Å apart."}, {"method": "r²SCAN+rVV10, roughly, in the small cell", "above_the_lowest_eV": 0.01, "net_spin_μB": 0, "structure": "One O lies 0.14 Å inwards and 0.19 Å sideways from a site of N, with 3 Si at 1.71 (×2) and 1.91 Å. One H lies 1.39 Å outwards and 1.39 Å sideways from a site of N, with 1 Si at 1.49 Å."}, {"method": "r²SCAN+rVV10, roughly, in the small cell", "above_the_lowest_eV": 0.53, "net_spin_μB": 0, "structure": "One O lies 0.09 Å outwards and 0.18 Å sideways from a site of N, with 3 Si at 1.69 and 1.88 (×2) Å. One H lies 2.55 Å from the sheet's middle plane, in line with a site of W along the normal, with 2 Si at 1.57 Å."}, {"method": "r²SCAN+rVV10, roughly, in the small cell", "above_the_lowest_eV": 1.81, "net_spin_μB": 0, "structure": "One O lies 0.99 Å outwards and 0.70 Å sideways from a site of N, with 1 H at 0.97 Å and 1 Si at 1.71 Å. From it, that site's other neighbours are 2 Si at 2.53 and 2.59 Å. One H lies 1.80 Å outwards and 1.24 Å sideways from a site of N, with 1 O at 0.97 Å."}], "run_times": ["r²SCAN+rVV10 single point in our DFT code (112 atoms): 21 s on 4 vCPUs (AMD EPYC).", "r²SCAN+rVV10 rough relaxations of the search, up to eight in turn, in our DFT code, 19 runs (113 atoms): 100 to 4,765 s each on 4 vCPUs (AMD EPYC 9755).", "relaxations with a learned potential, and not DFT (113 atoms): 18 s on one shared H100.", "r²SCAN+rVV10 single point in our DFT code, 6 runs (252 to 253 atoms): 49 to 251 s each on 16 vCPUs (AMD EPYC, AMD EPYC 9755).", "r²SCAN+rVV10 relaxation in our DFT code, 9 runs (253 atoms): 153 to 509 s each on 16 vCPUs (AMD EPYC 9755, Intel Xeon Platinum 8488C).", "HSE06 single point in our DFT code (252 atoms): 15 s on one H200.", "HSE06 relaxation in our DFT code, 12 runs (253 atoms): 16 to 51 s each on one H100.", "HSE06 search for a lower electronic state in our DFT code, 5 runs (253 atoms): 56 to 72 s each on one H100.", "r²SCAN+rVV10 search for a lower electronic state in our DFT code, 5 runs (253 atoms): 470 to 800 s each on 16 vCPUs (AMD EPYC 9755).", "screened hybrid single point in our DFT code (252 atoms): 31 s on one H200.", "screened hybrid single point with a search for a lower electronic state in our DFT code, 4 runs (253 atoms): 55 to 150 s each on one H100.", "rev-vdW-DF2 single point in our DFT code (252 atoms): 57 s on 16 vCPUs (AMD EPYC).", "rev-vdW-DF2 relaxation with a search for a lower electronic state in our DFT code, 4 runs (253 atoms): 196 to 636 s each on 16 vCPUs (AMD EPYC 9755).", "r²SCAN+rVV10 spin–orbit single point in our DFT code (252 atoms): 18 s on one H200.", "r²SCAN+rVV10 spin–orbit single point with a search for a lower electronic state in our DFT code, 4 runs (253 atoms): 27 to 55 s each on one H100."]}